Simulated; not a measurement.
{"formula": "OsCl4", "space_group": "Cmmm", "property": "dielectric response", "method": {"name": "r²SCAN+rVV10 finite displacements for the vibrations and the Born charges, by forces and Berry phases, and HSE06 perturbation theory for the electronic permittivity, at 0 K, in its magnetic order", "program": "dft", "known_error": "In our tests of this method on magnetic insulators in which HSE06 gave a value, most of them with a U, the electronic permittivity was typically 5% from the measured one (12 crystals, whose mean errors reached 10%), and the static one typically 7% (15, many measured at room temperature, whose mean errors reached 21%), but no tested crystal was made of layers or chains or had a moment on a 4d or 5d metal."}, "notes": ["Perturbation theory here doesn't take r²SCAN with spin, so the electronic permittivity is HSE06's, on the same structure.", "The indices and the reflectance, at normal incidence, hold well below the gap and above the vibrations, and the polarisability is by Clausius and Mossotti's relation. A single permittivity is a mean over directions, and the single index and the reflectance follow from the mean electronic permittivity. The principal indices are listed lowest first, and the birefringence is their spread.", "Tensors have x along a and y in the plane of a and b, and a Born tensor is that of the atom at its site's listed position, with a row for each direction of the field. An element's sites are numbered in the structure's order.", "The listed frequencies are harmonic, at Γ and transverse, with each degenerate set given once. Stability away from Γ wasn't calculated.", "The values leave out spin–orbit coupling.", "The remaining notes are on the crystal's structure and ground state.", "Without a U, the gap in r²SCAN+rVV10 of a compound with moments on an open d shell can be several times too narrow.", "The magnetic orders were compared without spin–orbit coupling, which is strong on Os, and can change which is lowest.", "r²SCAN+rVV10 can choose the wrong magnetic order, or give one to a crystal that really has none."], "caution": "Some of these results are doubtful; see the notes after them.", "values": {"static_permittivity": 5.53, "electronic_permittivity": 4.37, "ionic_permittivity": 1.17, "refractive_index": 2.09, "principal_refractive_indices": [1.816, 2.153, 2.274], "birefringence": 0.458, "reflectance_below_the_gap": 0.124, "electronic_polarisability_Å3_per_formula_unit": 14.7, "static_permittivity_tensor": [[5.6, 0, 0], [0, 3.48, 0], [0, 0, 7.53]], "electronic_permittivity_tensor": [[4.64, 0, 0], [0, 3.3, 0], [0, 0, 5.17]], "born_charges_e": [{"site": "Os", "mean": 3.19, "tensor": [[3.87, 0, 0], [0, 1.29, 0], [0, 0, 4.41]]}, {"site": "Cl1", "mean": -0.86, "tensor": [[-1.93, 0, 0], [0, -0.24, 0], [0, 0, -0.42]]}, {"site": "Cl2", "mean": -0.73, "tensor": [[-0.01, 0, 0], [0, -0.4, 0], [0, 0, -1.79]]}], "infrared_active_frequencies_cm-1": [139, 150, 197, 284, 296, 359], "permittivity_that_each_adds": [0.36, 0.04, 0.01, 0.42, 0.02, 0.31], "other_optical_frequencies_cm-1": [26, 129, 196, 289, 307, 376], "highest_polar_longitudinal_frequency_cm-1": 394}, "structure": {"cell": {"a": 7.949, "b": 8.169, "c": 3.585}, "sites": [["Os", "2a", 0, 0, 0], ["Cl", "4g", 0.2846, 0, 0], ["Cl", "4j", 0, 0.1911, 0.5]], "relaxed_in": "r²SCAN+rVV10", "starting_structure": "a calculated one from the Materials Project"}, "ground_state": {"method": "r²SCAN+rVV10", "program": "dft", "energy_above_hull_meV_per_atom": 0, "magnetic_order": "antiferromagnetic"}, "notes_on_the_results": {"notes": ["Of the 1.17 that the ions add to the mean permittivity, 0.42 comes from the vibration at 284 cm⁻¹ (kinetic energy 82% Cl and 18% Os), 0.36 from that at 139 cm⁻¹ (75% Cl and 25% Os) and 0.31 from that at 359 cm⁻¹ (76% Cl and 24% Os). The polar vibrations' mean frequency, weighted by what each adds and taken over inverse squares, is 202 cm⁻¹.", "The lowest optical vibration's kinetic energy is 100% Cl, and the highest one's 100% Cl.", "Where the gap without exact exchange is narrow or closed, as it is here, HSE06's electronic permittivity can be far off.", "The structure's symmetry forbids piezoelectricity.", "For comparison, the crystal was relaxed again and calculated wholly in PBEsol, with a U of 2.5 eV on Os, without dispersion forces. Its volume there is 8.0% larger. Its gap on the k-mesh is then 0.97 eV. That gives a mean electronic permittivity of 4.44 and a static one of 5.35, with the lowest vibration at 19 cm⁻¹. That relaxation, and any run in PBEsol with phonons or Berry phases, count in this record's times, but not in its values.", "The remaining notes are on the crystal's structure and ground state.", "Learned potentials relaxed some other structures of this formula and put them higher, and DFT didn't calculate them, so one may still be lower.", "By the formula's charges, its Os has four 5d electrons, and in an octahedron spin–orbit coupling usually leaves such an ion with no moment (J = 0). So the real crystal may well have no moments on Os, and no order of them. In our tests K₂OsBr₆ and Ba₂YIrO₆ kept their moments even with the coupling, though both are really non-magnetic (Warzanowski et al., doi:10.1103/PhysRevB.108.125120, 2023; and Hammerath et al., arXiv:1707.06027, 2017)."]}, "run_times": {"this_property": ["r²SCAN+rVV10 finite-difference Γ-point phonons with their ground state (10 atoms, 108 k-points, spin-polarised): 79 s on 16 vCPUs (AMD EPYC).", "r²SCAN+rVV10 single point with Berry-phase polarisation, 9 runs (10 atoms, 275 k-points, spin-polarised): 6 to 26 s each on 16 vCPUs (AMD EPYC), summing to 2.4 min.", "HSE06 single point (10 atoms, 32 k-points, spin-polarised): 20 s on 16 vCPUs (AMD EPYC).", "HSE06 DFPT permittivity and Born charges with their ground state (10 atoms, 32 k-points, further k-points of its own for the field's response, spin-polarised): 1.8 min on 32 vCPUs (AMD EPYC).", "PBEsol+U single point, 5 runs (10 atoms, spin-polarised): from 6 s (24 k-points, light settings) to 24 s (192 k-points) on 4 vCPUs (AMD EPYC), summing to 53 s.", "PBEsol+U search for the lowest filling of the orbitals, 2 runs (10 atoms, 12 k-points, spin-polarised, light settings): 3 to 4 s each on 4 vCPUs (AMD EPYC).", "PBEsol+U relaxation, 2 runs (10 atoms, spin-polarised): 12 s (168 k-points, 2 steps) and 14 s (84 k-points, 9 steps) on 16 vCPUs (AMD EPYC).", "PBEsol+U relaxation (10 atoms, 72 k-points, spin-polarised, 2 steps): 14 s on 4 vCPUs (AMD EPYC).", "PBEsol+U single point with band energies (10 atoms, 168 k-points, bands at 118 k-points, spin-polarised): 13 s on 16 vCPUs (AMD EPYC).", "PBEsol+U single point with band energies (10 atoms, 168 k-points, bands at 15 k-points, spin-polarised): 20 s on 4 vCPUs (AMD EPYC).", "PBEsol+U DFPT Γ-point phonons, permittivity and Born charges with their ground state (10 atoms, 90 k-points, further k-points of its own for the field's response, spin-polarised): 65 s on 16 vCPUs (AMD EPYC).", "Together these used 2.6 vCPU-hours."]}}